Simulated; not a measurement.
{"formula": "Sc2RhSi3", "space_group": "Cm", "property": "optical response and colour of a metal", "method": {"name": "r²SCAN", "program": "dft", "known_error": "In our tests on 21 metals, its reflectance near 633 nm missed the measured one by 4 percentage points in the median, but by 19 to 28 in copper, TiN and AuAl₂, and in an earlier test by 38 in VN."}, "notes": ["The spectrum is that of independent particles, without local fields or spin–orbit coupling. The free electrons' damping isn't calculated, but taken as 0.1 eV. The transitions between bands are smeared by 0.1 eV, and their lifetimes, which would smooth peaks and dips, are left out.", "A reflectance is a flat surface's at normal incidence, and the colour is that of its mirror reflection in daylight. They and ε are means over polarisations. The film is free-standing and has that mean ε, and the sunlight is AM1.5G. The sphere is far smaller than the wavelength, and a value for a range is a mean over photon energy.", "The lowest plasmon is taken as the first energy at which ε₁ rises through zero with an ε₂ under 2, or under 5 if that zero is sharp. The strongest peak of energy loss can lie far higher. Over 8 eV ε₁ often grazes zero, so the plasmon can be many eV wide, and another zero could have counted. Its energy hasn't been tested against measurement."], "caution": "The crystal's structure or ground state is in some doubt; see the notes after the results.", "values": {"unscreened_plasma_energy_of_free_electrons_eV": 3.52, "least_unscreened_plasma_energy_over_polarisations_eV": 3.08, "polarisation_of_plasmon_and_onset": "in the direction in which the crystal conducts best", "lowest_plasmon_eV": 17.88, "interband_onset_eV": null, "reflectance_percent": {"450 nm": 50, "550 nm": 52, "633 nm": 56, "650 nm": 57}, "permittivity_at_633_nm": {"ε1": -1.0, "ε2": 21}, "interband_ε2": {"0.5 eV": 63, "0.75 eV": 58, "1 eV": 49, "1.25 eV": 33, "1.5 eV": 25, "2 eV": 20, "3 eV": 15, "5 eV": 10}, "plasmonic_quality_−ε1/ε2_at_633_nm": 0.05, "colour_CIELAB": {"L*": 78, "a*": 1, "b*": 2, "C*": 3}, "sunlight_absorbed_by_an_opaque_piece_percent": 42, "daylight_through_a_10_nm_film_percent": 23, "width_of_hyperbolic_range_eV": 0.0, "absorption_of_a_small_sphere_in_water_um2_per_um3": {"400 to 700 nm": 14, "700 to 1350 nm": 4.7}, "mean_interband_ε2_from_800_to_2500_nm": 46}, "structure": {"cell": {"a": 9.611, "b": 4.107, "c": 6.472, "beta": 130.96}, "sites": [["Sc", "2a", 0, 0, 0], ["Sc", "2a", 0.1059, 0, 0.6018], ["Rh", "2a", 0.3812, 0, 0.5634], ["Si", "2a", 0.3849, 0, 0.189], ["Si", "2a", 0.6923, 0, 0.9664], ["Si", "2a", 0.7168, 0, 0.4005]], "relaxed_in": "r²SCAN", "starting_structure": "a calculated one from the Alexandria database"}, "ground_state": {"method": "r²SCAN", "program": "dft", "energy_above_hull_meV_per_atom": 95, "magnetic_order": "none"}, "notes_on_the_results": {"notes": ["The free electrons' plasma energy is 3.52 eV (3.9 nearly perpendicular to the bc plane, 3.5 along b and 3.1 at 5° from c). The plasmon is given for light polarised in the direction in which the crystal conducts best. That polarisation's ε₁ first rises through zero at 0.74 eV, but with an ε₂ of 51 that is too damped to count as a plasmon. The lowest zero that is sharp, or has little loss, is the plasmon at 17.88 eV.", "Up to 8 eV, the mean ε₂ of the transitions between bands has a local peak of 68 at 0.6 eV. For light polarised in the direction in which the crystal conducts best, the ε₂ of the transitions between bands is already over 1 at 0.3 eV, the lowest energy that is looked at, so no onset is given. A clear window, in which it stays under 1 just above the plasmon, is looked for only where the plasmon lies under 5 eV.", "At 633 nm, by axis, ε is −3.9 + 20i along b, −1.2 + 18i at 22° from c and 2.0 + 25i at 19° from a. Depending on the polarisation, the reflectance runs from 53 to 57%, a contrast of 4 points.", "The absorption of a small sphere of it in water has no strong, clear peak between 0.5 and 5 eV, but rises to 51 μm² per μm³ by 5 eV. The sphere's plasmon needs ε₁ near −3.5 and a small ε₂.", "From 1.14 eV to 4.44 eV, ε₁ is negative for one polarisation and positive for another, and that is the widest of several such stretches. But to count as hyperbolic it has to be larger in size than ε₂ in both, and no such range is 0.05 eV wide. Within that stretch it comes nearest at 1.58 eV, where ε is −5.9 + 27i along b and 5.6 + 25i at 25° from a.", "The remaining notes are on the crystal's structure and ground state.", "Another structure of this formula, one built by analogy in space group P6_3/mmc, lies 52 meV per atom below the crystal."]}, "run_times": {"this_property": ["r²SCAN single point with independent-particle optics (6 atoms, 648 k-points, 324-point k-mesh for the optics, 71 bands, k·p interpolation between the k-points): 1.8 min on 4 vCPUs (Intel Xeon)."]}}